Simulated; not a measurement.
{"property": "core-level binding energies and their shifts (XPS)", "surface": "bare Ta(110)", "species": "GaEt3 (triethylgallium), after a reaction on the surface. It is split into C2H5Ga (bonded to the surface's Ta), C2H5 (bonded to the surface's Ta), C2H4 (bonded to the surface's Ta) and H (bonded to the surface's Ta). Within the adsorbate 2 Ga–C and 1 C–H bonds opened.", "structure_from": "r²SCAN+rVV10 in our DFT code relaxed it, after a search with a learned potential. That search was for the whole adsorbate and met this product on the way, so other products may lie lower, and the barrier to it wasn't calculated. In that functional it lies at -5.32 eV from the clean slab and the free adsorbate.", "series": ["Core levels of the products of the adsorption of GaEt3 on the close-packed faces of bare metals, changing the metal"], "slab": "The slab was cut from the bulk crystal, with 4 atomic layers. The lowest 2 are held at the bulk's places. Here its cell has 64 Ta, Ga, 6 C and 15 H in all, on 1.23 nm², which makes 0.81 of the added species per nm².", "definition": "A binding energy is the energy that takes one electron out of that atom's core shell, with the other electrons relaxed and the nuclei held, as in the main line of an X-ray photoelectron spectrum (XPS). It counts from the Fermi level. For a shift from a gas, the clean face's work function is added. A shift is this line less the other, so that a positive one is a higher binding energy. Its initial-state part is the change in the depth of the shell's Kohn–Sham level without a hole, and its final-state part is the rest, which is negative where the hole is better screened. Satellites, multiplets and vibrations are left out.", "method": "Plane-wave PAW DFT in VASP 6.6.1, in r²SCAN, RPBE and PBEsol, all on that one structure, with a cutoff of 450 eV, real-space projectors, Gaussian smearing of 0.15 eV, a shifted 3×3 mesh, and the Coulomb kernel cut off across the vacuum. The PAW files are Ta_pv, Ga_d, C and H. Each energy is the difference of two self-consistent total energies, with and without the hole (ΔSCF). The hole is spherical and has no spin, and the rest of the core is frozen. The runs have no spin. The electron goes to the Fermi level. Our own classical correction, for a charge and its mirror image with the calculated dipole, takes out the repulsion of the hole's periodic images. Charges are Bader's, from critic2, and count the hole's own. They're only a rough guide to a shift, since a hole makes its atom's basin swell, and the border between two atoms of one element moves easily. So a species' gain of Bader electrons overstates what the hole draws from the slab, most of all where its atom is bonded to the surface. A bond here is a distance within about 0.4 Å of the sum of two covalent radii.", "scale": "The calculation gives only differences, so each functional is made to match one measured line of each element, which no shift depends on: Ga 2p3/2 at 1116.4 eV from the Fermi level in gallium (as given by the X-Ray Data Booklet); C 1s at 290.84 eV in CH4 gas (as given by Wang and Chong, 2025); Ta 4f7/2 at 21.6 eV from the Fermi level in tantalum (as given by the X-Ray Data Booklet).", "known_errors": "Our lab check was on faces of metals, clean and with atoms or small molecules. r²SCAN missed 19 measured shifts of the substrate's own top atoms by 0.07 eV on average, or 20% of their mean size (RPBE by 0.06 eV and PBEsol by 0.06 eV), and by 0.1 at most, and had the right sign in 15 of the 15 of 0.2 eV or more. It missed 34 binding energies by 0.20 eV on average, or 0.05% (RPBE by 0.26 eV and PBEsol by 0.27 eV), and by 0.7 at most. In a change of those from one species or surface to another it missed by 0.29 eV, or 23% of the changes' mean size. That met our own marks. It had no case like this one, with such a species on this sort of substrate, so these values' errors may be larger. The scale of Ga is set in a metallic crystal, and carries over to other materials less well. On such scales r²SCAN's binding energies of gases were off from measurements by -0.1 to +0.1 eV for Sn, -1.2 to -0.3 eV for Ti, -1.1 to -0.3 eV for Cr, +0.3 to +0.4 eV for Fe and +0.2 to +0.9 eV for Co (at most 0.3%), and no other element was tested. A distance between such a line and another element's has that error too, and shifts between like compounds should be surer. On the molecules by which we chose the PAW files, r²SCAN's shifts differed on average from those of all-electron PySCF, whose whole core relaxes, by 0.04 eV for Ga (2%; 4 molecules; 0.29 eV in the final-state part alone), 0.05 eV for C (1%; 10 molecules; 0.03 eV in the final-state part alone) and 0.19 eV for Ta (6%; 3 molecules; 0.07 eV in the final-state part alone). In tests on Al, Cu or Ru, a line moved by 0.02 eV on average and 0.07 at most with the holes twice as far apart, at the same coverage (6 holes, in PBEsol); by 0.01 eV on average and 0.02 at most with a finer k-mesh (6 holes, in PBEsol); by 0.04 eV on average and 0.14 at most with a cutoff of 600 eV and exact projectors (6 holes, in r²SCAN). At the top of a tall species the holes' distance moved one by 0.11 eV. No thicker slab of a metal was tested. No shift of a surface species from a free molecule was checked against measurements, and such a one also has the error of the face's vacuum level. The lines are for this coverage, and include the field of the species in the other cells. In three PBEsol tests outside metals, a quarter of the coverage moved a line by 0.14 to 0.37 eV, or 14 to 27% of the species' change to the vacuum level. A line also depends on its structure: bonds 0.02 Å shorter moved one molecule's Hf 4f by 0.22 eV.", "not_calculated": "The lines of 2 further sorts of atom in or beside the species.", "substrate": {"about": "Its own lines are of a hole in a supercell of 64 atoms of the bulk crystal, at the slab's calculated lattice. The scales' crystals have lattices of their own, so even a pure metal's line can differ a little from the one that sets its scale.", "binding_energy_eV": {"Ta 4f7/2": {"r²SCAN": 21.57, "RPBE": 21.57, "PBEsol": 21.57}}, "clean_face's_work_function_eV": {"r²SCAN": 4.89, "RPBE": 4.66, "PBEsol": 4.88}, "work_function_with_the_species_in_r²SCAN_eV": 3.81}, "lines": [{"line": "Ga 2p3/2", "atom": "Ga1", "which_is": "Ga in C2H5Ga, bonded to C, and to 3 Ta of the surface", "atoms_like_it_with_itself": 1, "bond_lengths_ang": {"C": [1.97], "surface Ta": [2.69, 2.72, 2.8]}, "height_over_the_clean_face's_outermost_heavy_atom_ang": 2.1, "binding_energy_eV": {"r²SCAN": 1115.89, "RPBE": 1115.93, "PBEsol": 1115.94}, "shifts": [{"from": "free GaEt3's Ga bonded to 3 C", "eV": {"r²SCAN": -1.99, "RPBE": -2.02, "PBEsol": -1.85}, "initial-state_part_in_r²SCAN_eV": 1.4, "final-state_part_in_r²SCAN_eV": -3.39}], "in_r²SCAN": {"bader_charge_without_and_with_the_hole_e": [0.05, -0.23], "species'_gain_of_bader_electrons_with_the_hole": 1.21, "correction_for_the_hole's_images_already_included_eV": 0.0}}, {"line": "C 1s", "atom": "C2", "which_is": "C in C2H4, bonded to H and C, and to 3 Ta of the surface", "atoms_like_it_with_itself": 1, "bond_lengths_ang": {"H": [1.16], "C": [1.51], "surface Ta": [2.19, 2.22, 2.34]}, "height_over_the_clean_face's_outermost_heavy_atom_ang": 1.5, "binding_energy_eV": {"r²SCAN": 283.47, "RPBE": 283.56, "PBEsol": 283.74}, "shifts": [{"from": "free GaEt3's C bonded to 2 H, C and Ga", "eV": {"r²SCAN": -1.12, "RPBE": -1.22, "PBEsol": -0.99}, "initial-state_part_in_r²SCAN_eV": 2.31, "final-state_part_in_r²SCAN_eV": -3.43}], "in_r²SCAN": {"bader_charge_without_and_with_the_hole_e": [-0.92, -1.37], "species'_gain_of_bader_electrons_with_the_hole": 0.85, "correction_for_the_hole's_images_already_included_eV": 0.0}}, {"line": "C 1s", "atom": "C3", "which_is": "C in C2H5, bonded to 2 H and C, and to 3 Ta of the surface", "atoms_like_it_with_itself": 1, "bond_lengths_ang": {"H": [1.12, 1.13], "C": [1.53], "surface Ta": [2.39, 2.41, 2.45]}, "height_over_the_clean_face's_outermost_heavy_atom_ang": 1.8, "binding_energy_eV": {"r²SCAN": 284.71, "RPBE": 284.75, "PBEsol": 284.82}, "shifts": [{"from": "free GaEt3's C bonded to 2 H, C and Ga", "eV": {"r²SCAN": 0.12, "RPBE": -0.04, "PBEsol": 0.1}, "initial-state_part_in_r²SCAN_eV": 2.92, "final-state_part_in_r²SCAN_eV": -2.8}], "in_r²SCAN": {"bader_charge_without_and_with_the_hole_e": [-0.56, -1.26], "species'_gain_of_bader_electrons_with_the_hole": 0.64, "correction_for_the_hole's_images_already_included_eV": 0.0}}, {"line": "C 1s", "atom": "C4", "which_is": "C in C2H5, bonded to 3 H and C, and to Ta of the surface", "atoms_like_it_with_itself": 1, "bond_lengths_ang": {"H": [1.09, 1.09, 1.15], "C": [1.53], "surface Ta": [2.58]}, "height_over_the_clean_face's_outermost_heavy_atom_ang": 2.7, "binding_energy_eV": {"r²SCAN": 285.22, "RPBE": 285.22, "PBEsol": 285.22}, "shifts": [{"from": "free GaEt3's C bonded to 3 H and C", "eV": {"r²SCAN": -0.21, "RPBE": -0.4, "PBEsol": -0.25}, "initial-state_part_in_r²SCAN_eV": 2.64, "final-state_part_in_r²SCAN_eV": -2.85}], "in_r²SCAN": {"bader_charge_without_and_with_the_hole_e": [-0.04, -1.11], "species'_gain_of_bader_electrons_with_the_hole": 0.61, "correction_for_the_hole's_images_already_included_eV": -0.01}}, {"line": "C 1s", "atom": "C5", "which_is": "C in C2H5Ga, bonded to 2 H, C and Ga", "atoms_like_it_with_itself": 1, "bond_lengths_ang": {"H": [1.09, 1.09], "C": [1.53], "Ga": [1.97]}, "height_over_the_clean_face's_outermost_heavy_atom_ang": 4.1, "doubt": "The hole draws much of an electron from the slab, although it lies over 4 Å above the surface. That state may be weak in a spectrum, whose main line would then lie higher.", "binding_energy_eV": {"r²SCAN": 283.82, "RPBE": 283.93, "PBEsol": 283.98}, "shifts": [{"from": "free GaEt3's C bonded to 2 H, C and Ga", "eV": {"r²SCAN": -0.78, "RPBE": -0.86, "PBEsol": -0.75}, "initial-state_part_in_r²SCAN_eV": 1.26, "final-state_part_in_r²SCAN_eV": -2.04}], "in_r²SCAN": {"bader_charge_without_and_with_the_hole_e": [-0.32, -1.16], "species'_gain_of_bader_electrons_with_the_hole": 0.83, "correction_for_the_hole's_images_already_included_eV": -0.1}}, {"line": "C 1s", "atom": "C6", "which_is": "C in C2H4, bonded to 3 H and C", "atoms_like_it_with_itself": 1, "bond_lengths_ang": {"H": [1.09, 1.09, 1.13], "C": [1.51]}, "height_over_the_clean_face's_outermost_heavy_atom_ang": 2.6, "binding_energy_eV": {"r²SCAN": 285.01, "RPBE": 285.01, "PBEsol": 285.02}, "shifts": [{"from": "free GaEt3's C bonded to 3 H and C", "eV": {"r²SCAN": -0.42, "RPBE": -0.6, "PBEsol": -0.44}, "initial-state_part_in_r²SCAN_eV": 2.37, "final-state_part_in_r²SCAN_eV": -2.79}], "in_r²SCAN": {"bader_charge_without_and_with_the_hole_e": [-0.06, -1.1], "species'_gain_of_bader_electrons_with_the_hole": 0.66, "correction_for_the_hole's_images_already_included_eV": -0.01}}, {"line": "C 1s", "atom": "C7", "which_is": "C in C2H5Ga, bonded to 3 H and C", "atoms_like_it_with_itself": 1, "bond_lengths_ang": {"H": [1.09, 1.09, 1.09], "C": [1.53]}, "height_over_the_clean_face's_outermost_heavy_atom_ang": 4.5, "doubt": "With a hole in every cell the work function is under 2 eV, so the species probably draws too many electrons. In one such test, putting the holes twice as far apart cut those by 30%, and the line by 0.11 eV. The hole draws much of an electron from the slab, although it lies over 4 Å above the surface. That state may be weak in a spectrum, whose main line would then lie higher.", "binding_energy_eV": {"r²SCAN": 284.87, "RPBE": 284.95, "PBEsol": 284.89}, "shifts": [{"from": "free GaEt3's C bonded to 3 H and C", "eV": {"r²SCAN": -0.57, "RPBE": -0.67, "PBEsol": -0.57}, "initial-state_part_in_r²SCAN_eV": 1.13, "final-state_part_in_r²SCAN_eV": -1.7}], "in_r²SCAN": {"bader_charge_without_and_with_the_hole_e": [0.01, -1.11], "species'_gain_of_bader_electrons_with_the_hole": 0.74, "correction_for_the_hole's_images_already_included_eV": -0.15}}, {"line": "Ta 4f7/2", "atom": "Ta8", "which_is": "surface Ta bonded to H and 10 Ta, and to 2 C of the species", "atoms_like_it_with_itself": 2, "bond_lengths_ang": {"H": [2.13], "Ta": "2.82 to 3.30", "species C": [2.34, 2.41]}, "height_over_the_clean_face's_outermost_heavy_atom_ang": 0.1, "binding_energy_eV": {"r²SCAN": 22.04, "RPBE": 22.0, "PBEsol": 22.0}, "shifts": [{"from": "the substrate's own line", "eV": {"r²SCAN": 0.48, "RPBE": 0.44, "PBEsol": 0.43}, "initial-state_part_in_r²SCAN_eV": 0.51, "final-state_part_in_r²SCAN_eV": -0.03}], "in_r²SCAN": {"bader_charge_without_and_with_the_hole_e": [0.5, -0.22], "range_of_the_like_atoms'_initial-state_shifts_from_this_one_eV": [0.0, 0.14], "correction_for_the_hole's_images_already_included_eV": 0.0}}, {"line": "Ta 4f7/2", "atom": "Ta9", "which_is": "surface Ta bonded to H and 10 Ta", "atoms_like_it_with_itself": 2, "bond_lengths_ang": {"H": [2.0], "Ta": "2.78 to 3.31"}, "height_over_the_clean_face's_outermost_heavy_atom_ang": 0.0, "binding_energy_eV": {"r²SCAN": 22.01, "RPBE": 21.98, "PBEsol": 21.98}, "shifts": [{"from": "the substrate's own line", "eV": {"r²SCAN": 0.45, "RPBE": 0.41, "PBEsol": 0.41}, "initial-state_part_in_r²SCAN_eV": 0.55, "final-state_part_in_r²SCAN_eV": -0.1}], "in_r²SCAN": {"bader_charge_without_and_with_the_hole_e": [0.07, -0.63], "range_of_the_like_atoms'_initial-state_shifts_from_this_one_eV": [0.0, 0.15], "correction_for_the_hole's_images_already_included_eV": 0.0}}, {"line": "Ta 4f7/2", "atom": "Ta10", "which_is": "surface Ta bonded to 2 H and 10 Ta, and to C of the species", "atoms_like_it_with_itself": 1, "bond_lengths_ang": {"H": [2.02, 2.22], "Ta": "2.84 to 3.30", "species C": [2.22]}, "height_over_the_clean_face's_outermost_heavy_atom_ang": 0.1, "binding_energy_eV": {"r²SCAN": 22.14, "RPBE": 22.11, "PBEsol": 22.09}, "shifts": [{"from": "the substrate's own line", "eV": {"r²SCAN": 0.57, "RPBE": 0.54, "PBEsol": 0.53}, "initial-state_part_in_r²SCAN_eV": 0.58, "final-state_part_in_r²SCAN_eV": -0.01}], "in_r²SCAN": {"bader_charge_without_and_with_the_hole_e": [0.46, -0.26], "correction_for_the_hole's_images_already_included_eV": 0.0}}, {"line": "Ta 4f7/2", "atom": "Ta11", "which_is": "surface Ta bonded to H and 10 Ta, and to C and Ga of the species", "atoms_like_it_with_itself": 1, "bond_lengths_ang": {"H": [1.97], "Ta": "2.82 to 3.38", "species C": [2.19], "species Ga": [2.72]}, "height_over_the_clean_face's_outermost_heavy_atom_ang": 0.1, "binding_energy_eV": {"r²SCAN": 22.1, "RPBE": 22.07, "PBEsol": 22.06}, "shifts": [{"from": "the substrate's own line", "eV": {"r²SCAN": 0.54, "RPBE": 0.5, "PBEsol": 0.49}, "initial-state_part_in_r²SCAN_eV": 0.51, "final-state_part_in_r²SCAN_eV": 0.03}], "in_r²SCAN": {"bader_charge_without_and_with_the_hole_e": [0.38, -0.38], "correction_for_the_hole's_images_already_included_eV": 0.0}}], "agreement_of_the_functionals": {"shifts_whose_sign_they_agree_on": 10, "shifts_whose_sign_they_disagree_on": 0, "other_shifts_within_0.1_eV_of_zero_in_one_or_more": 1, "their_mean_span": "0.12 eV, or 18% of the shifts' mean size"}, "clean_face's_top_atoms'_binding_energies_in_r²SCAN_eV": ["Ta bonded to 10 Ta, 0.0 Å deep: 21.91", "Ta bonded to 14 Ta, 2.2 Å deep: 21.58"], "structure": {"about": "In Å, with z along the outward normal. The atoms with lines are numbered, and the rest of the species and the slab's nearest atoms follow.", "cell_ang": [[11.41, 0.0, 0.0], [-3.803, 10.757, 0.0], [0.0, 0.0, 23.0]], "atoms": ["Ga1 0.00 0.00 0.00", "C2 -1.20 -3.39 -0.57", "C3 1.73 -5.43 -0.29", "C4 2.85 -4.90 0.59", "C5 0.06 0.17 1.96", "C6 -1.83 -4.18 0.55", "C7 -0.46 1.52 2.42", "Ta8 0.34 -4.43 -2.00", "Ta9 6.02 -4.39 -2.08", "Ta10 -2.53 -4.44 -2.00", "Ta11 -0.63 -1.78 -1.95", "H 3.67 -4.29 0.07", "H 2.49 -4.18 1.33", "H 3.40 -5.70 1.08", "H 0.79 -4.90 0.03", "H 1.54 -6.49 0.03", "H -1.49 1.69 2.10", "H -0.45 1.62 3.51", "H 0.14 2.34 2.01", "H 1.10 0.02 2.28", "H -0.53 -0.65 2.39", "H -2.53 -4.98 0.16", "H -1.12 -4.77 1.13", "H -2.44 -3.57 1.21", "H -1.03 -2.34 -0.11", "H 7.42 -3.42 -1.04", "Ta 3.17 -4.47 -1.93", "Ta 1.33 -7.11 -2.02", "Ta 1.32 0.97 -2.13", "Ta 6.98 -3.07 -4.33", "Ta -1.60 0.95 -2.09", "Ta 5.07 -5.76 -4.34", "Ta -3.48 -5.76 -4.33", "Ta 2.21 -1.74 -2.09", "Ta 1.29 -3.08 -4.32", "Ta -1.57 -3.08 -4.32", "Ta -0.62 -5.77 -4.34", "Ta 5.03 -1.70 -2.10", "Ta -1.55 -7.14 -2.13", "Ta 7.00 -7.13 -2.11", "Ta 0.33 -0.40 -4.33", "Ta -3.57 -1.69 -2.06", "Ta 4.13 -3.09 -4.31", "Ta 2.23 -5.77 -4.31", "Ta 4.19 -7.16 -2.10", "Ta -2.54 -0.39 -4.34"]}, "run_times": ["the ground state of a slab in VASP, in PBEsol and then RPBE and then r²SCAN (86 atoms): 1,930 s on 16 vCPUs (Intel Xeon).", "a core hole of a slab in VASP, in PBEsol and then RPBE and then r²SCAN, 11 runs (86 atoms): 1,620 to 4,077 s each on 16 vCPUs (AMD EPYC, Intel Xeon)."]}